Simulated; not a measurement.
{"formula": "NaPu4Cl10", "space_group": "I4/m", "property": "electric field gradients and quadrupole couplings", "method": {"name": "r²SCAN+U (U = 1 eV on Pu)", "program": "dft", "known_error": "In our tests on 74 crystals, none a known magnet or with a U, 83 quadrupole couplings lay typically 10% from the measured ones, but small ones can be far off, and in four salts with nearly degenerate d orbitals Fe's Mössbauer splittings were mostly 1.6 to 3 times too large."}, "notes": ["The gradients are for atoms at rest. Vzz is the tensor's principal value of largest size. A coupling is the size of eQVzz/h, for the isotope's tabulated quadrupole moment Q (Stone, IAEA, INDC(NDS)-0833, 2021). A site's number counts its element's sites in the structure's order.", "Spin–orbit coupling is left out, which can move the gradients at and beside Pu. In our tests it moved some heavy elements' by next to nothing, and Bi's in Bi₂Se₃ by over half.", "The remaining notes are on the crystal's structure and ground state.", "In our tests, r²SCAN+U put plutonium's dihalides, Pu₂Cl₅ and Pu₂Br₅ 40 to 110 meV per atom below mixtures of the metal and the trihalide. That is doubtful, since a study of the phase diagram of Pu and PuCl₃ found no lower chloride (Los Alamos report LADC-5728).", "The ground state's moments on plutonium are the spins alone, without the orbital moments that spin–orbit coupling brings. The real moments on plutonium, and their order, may be quite different, and in many such metals they vanish.", "r²SCAN+U can choose the wrong magnetic order, or give one to a crystal that really has none."], "caution": "Some of these results are doubtful; see the notes after them.", "structure": {"cell": {"a": 10.863, "c": 6.869}, "sites": [["Na", "2a", 0, 0, 0], ["Pu", "8h", 0.2034, 0.3977, 0], ["Cl", "4d", 0, 0.5, 0.25], ["Cl", "16i", 0.0995, 0.2025, 0.2516]], "relaxed_in": "r²SCAN+U (U = 1 eV on Pu)", "starting_structure": "a calculated one from the Alexandria database"}, "values": {"sites": {"Na": {"Vzz_1e21_V_per_m2": -0.04}, "Pu": {"Vzz_1e21_V_per_m2": null}, "Cl1": {"Vzz_1e21_V_per_m2": 0.32, "asymmetry": 0.46, "Vzz_axis": "at 28° to its shortest bond (to Pu)", "isotope": "35Cl", "quadrupole_coupling_size_MHz": 0.623, "highest_NQR_line_MHz": 0.322}, "Cl2": {"Vzz_1e21_V_per_m2": -2.47, "asymmetry": 0.12, "Vzz_axis": "towards a neighbouring Na", "isotope": "35Cl", "quadrupole_coupling_size_MHz": 4.88, "highest_NQR_line_MHz": 2.44}}}, "ground_state": {"method": "r²SCAN+U", "program": "dft", "energy_above_hull_meV_per_atom": 0, "magnetic_order": "ferromagnetic", "kind_of_order_is_decided_in_this_method": false}, "notes_on_the_results": {"notes": ["In 10²¹ V/m², Vzz comes out as −3.55 (asymmetry 0.79) at Pu. That isn't given as a value, since the f shell may be partly filled, and this calculation can't be relied on for which of its orbitals are filled.", "By Löwdin's projections, Cl1's p orbital along the axis of Vzz holds 1.80 electrons, and the two across it 1.80 each on average; Cl2's p orbital along the axis of Vzz holds 1.86 electrons, and the two across it 1.79 each on average. These counts move charge from anions to cations, so they compare only between sites with like neighbours, and to about 0.03 electron. In our tests an imbalance of under 0.2 electron followed the gradient poorly.", "At Na, a coarser mesh of k-points may change the gradient by up to a quarter, or by 0.04 × 10²¹ V/m² where it is small.", "At Na the asymmetry comes out as 0.41, and 23Na's coupling and highest NQR line as 0.09 and 0.046 MHz. Only Vzz is given as a value, and it shows only that the gradient is near zero, since in a metal so small a one may be mostly the k-mesh's noise.", "The gradients are those of the magnetic state, whose order, uneven filling of the orbitals or slight distortion can give a site a gradient or an asymmetry that the structure's symmetry forbids. Where it makes a site's atoms differ, the largest is given. Vzz runs from −2.47 to −2.29 at Cl2 and from −3.55 to +2.33 at Pu. An NQR line leaves out the hyperfine field of that order, which would split it.", "The remaining notes are on the crystal's structure and ground state.", "The lowest calculated mixture of competing phases rests on the fitted energy of Pu, with which that metal's compounds can be off by 1 eV for each of its atoms. Alloys and other metal-rich compounds of Pu are left out in r²SCAN+U, and one of them might lower the mixture.", "The magnetic order is undecided, since the lowest states are too close to rank with confidence.", "In its magnetic order, a distortion strains the crystal by up to 0.6%, which is averaged out in the structure that is given.", "The electrons with a U may settle in several states, and this is the lowest that a search found in this cell.", "The ground state's Fermi level lies about 0.1 eV below a gap of about 0.8 eV, with 1 hole between them for every 15 atoms.", "The crystal comes out as a metal with its U, which suits insulators: a U favours moments, and an order of charges or orbitals that would open a gap can be missed."]}, "run_times": {"this_property": ["r²SCAN+U single point with electric field gradients, 2 runs (15 atoms, spin-polarised): 4.2 min (252 k-points) and 15 min (560 k-points) on 16 vCPUs (Intel Xeon).", "r²SCAN+U single point (15 atoms, 288 k-points, spin-polarised): 4.8 min on 16 vCPUs (Intel Xeon).", "Together these used 6.3 vCPU-hours."]}}